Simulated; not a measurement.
{"formula": "Y4Si2O7S3", "space_group": "I4_1/amd", "property": "point defect", "of": {"defect": "O on S's site", "site": ["S", "4a", 0, 0.75, 0.125]}, "method": {"name": "r²SCAN supercell at one k-point, searched from several starting structures in PBEsol, corrected for its size, and set against HSE06's band edges", "program": "VASP 6.6.1, with our DFT code for the band edges and the permittivity, and pydefect 0.10.1 for the correction"}, "notes": ["An electron that might trap itself beside it wasn't sought. Only the nearest neighbours are listed, so longer bonds may be left out.", "The remaining notes are on the crystal's structure and ground state.", "The gap in r²SCAN is typically 20 to 30% too narrow, by our tests."], "caution": "Some of these results are doubtful; see the notes after them.", "structure": {"origin_choice": 2, "cell": {"a": 11.674, "c": 13.638}, "sites": [["Y", "16g", 0.1718, 0.4218, 0.875], ["Y", "16h", 0, 0.0136, 0.3409], ["Si", "16h", 0, 0.1249, 0.0961], ["O", "8e", 0, 0.25, 0.1482], ["O", "16h", 0, 0.0178, 0.1738], ["O", "32i", 0.1224, 0.1089, 0.0415], ["S", "4a", 0, 0.75, 0.125], ["S", "4b", 0, 0.25, 0.375], ["S", "16f", 0.3535, 0, 0]], "relaxed_in": "r²SCAN", "starting_structure": "a measured one from the Crystallography Open Database"}, "values": {"stable_charges": null, "transition_levels": null, "formation_energy_with_fermi_level_at_valence_band_top_eV": null, "formation_energy_with_fermi_level_in_mid_gap_eV": null}, "ground_state": {"method": "r²SCAN", "program": "our DFT code", "energy_above_hull_meV_per_atom": 0, "magnetic_order": "none"}, "notes_on_the_results": {"notes": ["Charges from +2 to −2 were calculated, in a supercell of 64 atoms whose images lie 10.7 Å apart. There, at one mean-value k-point, away from Γ, VASP relaxed 17 defect structures with PBEsol, and then, with r²SCAN, the best at each charge that the defect held. A relaxation stops, often at its first step in the second functional, once it is predicted to gain under 4 meV more in the first or 8 meV in the second, and that gain is counted. One that runs out of steps may have up to 50 meV left. The size correction (after Kumagai and Oba) uses a static permittivity of 16.4 to 19.5 by axis. Of three sites it is on the one that is lowest at a charge of 0, by 0.09 and 0.11 eV in PBEsol. Its other charges were started only there, and on another site its levels may differ.", "The band edges are HSE06's, by our DFT code, 3.5 eV apart. Aligned by the mean electrostatic potential, HSE06's valence-band top lies 0.43 eV below r²SCAN's, and its conduction-band bottom 0.13 eV above r²SCAN's, whose gap is 2.97 eV with the supercell's settings. Unless it is said below, a deep level stays put while those edges move, so its depth changes by that edge's shift.", "The defect's levels aren't settled, since at a charge of +2 a run didn't finish or didn't settle.", "The study goes on without counting those runs of the defect, so none of the numbers below is settled. That leaves no calculated state at a charge of +2, though one there may be stable. It may lie far lower, so any formation energy below may be far too high, and any charge beyond those that were calculated is a guess. As the Fermi level rises through the gap, the defect's charge goes from +1 to 0. (+1/0) lies 0.67 eV above the valence-band top and 2.86 eV below the conduction-band bottom: its hole traps itself on a single O (one with 2 Y neighbours). That comes from the closed shell's own orbital, counted from the band edge, which avoids the self-interaction that spreads such a carrier. This level moves with that edge, so HSE06's shift is no part of its depth. This study doesn't try the perfect crystal, which may trap a hole as deeply by itself.", "At a charge of 0, it has 2 Y at 2.16 Å, 7 O at 2.73 to 3.22 Å and 3 Si at 3.06 to 3.50 Å, where S had 4 Y at 2.84 Å, 12 O at 3.15 to 3.20 Å and 4 Si at 3.35 Å (of which 2 Y are now 3.44 Å away, 1 Si is now 3.58 Å away and 5 O are now 3.35 to 3.75 Å away), and lies 0.7 Å off the site. At a charge of +1 the defect has the trapped hole. 85% of its orbital is on one O. The O's 2 bonds to Y, of 2.16 Å, lengthen by 0.26 Å. The O moves 0.24 Å relative to those neighbours.", "Formation energy, not settled: 1.64 eV with the Fermi level in mid-gap (0.97 eV at the valence-band top and 1.64 eV at the conduction-band bottom), under the conditions of growth that favour the defect most, with chemical potentials, counted from the elements at 0 K, of −2.77 eV for O and 0.00 eV for S, in equilibrium with solid Y₂SiO₄S (structure by analogy). Under the conditions that favour it least, it costs 0.06 eV more.", "At a charge of +1 the defect can capture an electron from the conduction-band bottom, which frees 2.86 eV. Its luminescence isn't settled, since its levels aren't, so these numbers are only for information. The atoms then move, by 2.9 amu^½ Å in mass-weighted distance, and give 1.22 eV to phonons, so the emission peaks at 1.64 eV. Of that relaxation, 0.34 eV is the correction for the cell's size, mostly for the ions' polarisation beyond it. The motion and its forces are only those within the cell. By the forces that set off that motion, the phonons' mean energy is 43 meV, and so the Huang–Rhys factor is 29. That makes the band 0.54 eV wide at half its height in the cold, and 0.65 eV at 300 K. The two states' parabolas cross 0.55 eV up, which is the classical barrier to capture without light. Any error in HSE06's gap passes into these energies.", "At a charge of +2 at least one starting structure didn't settle, or rearranged the whole cell, and is left out."], "on_the_method": {"known_error": "This sort of defect wasn't checked systematically, but donors' levels deeper than 0.1 eV were 0.4 eV from measured ones on average, and anion vacancies' 0.6 eV; formation energies were 0.5 eV off for Schottky and Frenkel pairs, nearly all in halides, and a like calculation of neutral oxygen vacancies was 0.8 eV off."}}, "run_times": {"this_property": ["Our DFT code, r²SCAN single point (64 atoms, 16 k-points): 24 s on 4 vCPUs (Intel Xeon 6975P-C).", "Our DFT code, HSE06 single point with band energies (64 atoms, 16 k-points, bands at 1 k-point): 4.5 min on 32 vCPUs (AMD EPYC).", "Our DFT code, r²SCAN single point with band energies (64 atoms, 3×3×3 k-mesh, bands at 4 k-points): 14 s on 16 vCPUs (AMD EPYC).", "Our DFT code, r²SCAN DFPT Γ-point phonons, permittivity and Born charges with their ground state (64 atoms, 16 k-points, further k-points of its own for the field's response): 3.7 min on 16 vCPUs (AMD EPYC).", "pydefect, finite-size charge corrections, 18 runs: 2 to 4 s each on 4 vCPUs (AMD EPYC), summing to 45 s.", "Its runs, timed or not, include those on the perfect crystal, and any on an element, but not those behind its hull of competing phases."]}}